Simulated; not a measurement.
{"formula": "AgGaTe2", "space_group": "I-42d", "property": "refractive index and optical absorption", "method": {"name": "r²SCAN+rVV10 by independent particles, moved to HSE06's gap, without excitons, local fields, phonons or spin–orbit coupling", "program": "dft", "known_error": "In our tests on 54 crystals with direct gaps over 1.2 eV, it missed the refractive index measured below the gap by 3% on average, while Abbe numbers were about a quarter too high, and absorption near the edge was often only half the measured."}, "notes": ["If p, d or f levels of Te form a band edge, spin–orbit coupling mixes them, which can shrink the spread between polarisations.", "The onsets share the error of HSE06's gap. In our tests on 80 compounds of Cu or Ag, HSE06 missed the measured gap by 0.35 eV on average, and was usually too narrow.", "The remaining notes are on the crystal's structure and ground state.", "r²SCAN+rVV10 puts Cu's and Ag's filled d levels too high, so such a compound's gap is typically 0.6 to 1.1 eV too narrow, and can close.", "With spin–orbit coupling a gap in r²SCAN+rVV10 is usually too narrow, so it needn't be nearer the real one than the gap without."], "caution": "Some of these results are doubtful; see the notes after them.", "values": {"refractive_index_at_long_wavelengths": 3.04, "electronic_permittivity": 9.23, "refractive_index_at_589_nm": 3.72, "refractive_index_at_589_nm_by_polarisation": {"across c": 3.73, "along c": 3.72}, "birefringence_at_long_wavelengths": 0.004, "birefringence_at_589_nm": 0.003, "abbe_number": null, "onset_of_direct_absorption_at_1_per_μm_eV": 1.4, "onset_above_band_gap_eV": 0.16, "onset_of_direct_absorption_at_10_per_μm_eV": 2.21, "direct_absorption_at_589_nm_per_μm": 7.6, "efficiency_of_an_ideal_solar_cell_0.5_μm_thick_by_direct_absorption_percent": 29.1}, "measured": ["The measured refractive index is 3, the average index at wavelengths beyond several microns, on undoped crystals (Ohmer et al., Journal of Applied Physics, 1999).", "The measured birefringence is 0.017, for light of 15 μm, on undoped crystals (Ohmer et al., Journal of Applied Physics, 1999).", "An index that is measured with visible or near-infrared light lies above its long-wavelength limit, and the more so the nearer the light is to the gap.", "Measured: electronic permittivity 11.86 (chalcopyrite, in the basal plane).", "Measured: electronic permittivity 11.86 (in the basal plane, 300 K).", "Measured: refractive index 3.3 (chalcopyrite).", "Measured: size of the birefringence 0.038 (at 1300 nm)."], "structure": {"cell": {"a": 6.327, "c": 12.05}, "sites": [["Ag", "4a", 0, 0, 0], ["Ga", "4b", 0, 0, 0.5], ["Te", "8d", 0.2684, 0.25, 0.125]], "relaxed_in": "r²SCAN+rVV10", "starting_structure": "a measured one from the Crystallography Open Database"}, "ground_state": {"method": "r²SCAN+rVV10", "program": "dft", "energy_above_hull_meV_per_atom": 0, "magnetic_order": "none"}, "notes_on_the_results": {"notes": ["Every transition is moved up by 0.47 eV, which makes the least direct gap 1.24 eV, as in HSE06. That is also its band gap.", "The transition across r²SCAN+rVV10's least direct gap, at Γ, is allowed: its Kane energy 2|p|²/m is 3.4 eV, as a mean over polarisations (0.00 across c and 10 along c).", "Some polarisation reaches 1 per μm at 1.29 eV, and at 1.45 eV all of them do, a spread of 0.17 eV. By axis, it is first reached at 1.45 eV across c and 1.29 eV along c.", "Up to 8 eV, the mean ε₂, smoothed, has peaks of 10 at 2.6 eV and 13 at 5.0 eV.", "Light of 589 nm lies above the direct gap, so the index there is the real part of a complex one, which we haven't tested and which can change fast with the wavelength. The mean index rises by 0.1680 from 656 to 486 nm, for an Abbe number of 16.3, which doesn't count, since the crystal absorbs at or near those wavelengths.", "Sunlight (AM1.5G) offers 37.9 mA/cm² above the band gap of 1.24 eV, of which a film 500 nm thick on a mirror, with no reflection at its front, absorbs 33.5. With only the radiative loss of a perfect absorber with that gap, a film's efficiency would be 29.1%.", "Spin–orbit coupling, which is left out, narrows the least direct gap by 0.22 eV, and may move the onsets by as much. The absorption at 589 nm could then be much stronger.", "The remaining notes are on the crystal's structure and ground state.", "Learned potentials relaxed some other structures of this formula and put them higher, and DFT didn't calculate them, so one may still be lower."]}, "run_times": {"this_property": ["HSE06 single point with band energies (8 atoms, 75 k-points, bands at 1 k-point): 34 s on 16 vCPUs (AMD EPYC).", "HSE06 single point (8 atoms, 75 k-points): 34 s on 16 vCPUs (AMD EPYC).", "r²SCAN+rVV10 single point with independent-particle optics, 2 runs (8 atoms, 147 k-points): 36 s (1 k-point for the optics, 14 empty bands) and 2.0 min (43 empty bands) on 4 vCPUs (AMD EPYC).", "Together these used 29 vCPU-minutes."]}}